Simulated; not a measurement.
{"formula": "HfZr2As3", "space_group": "Immm", "property": "electric field gradients and quadrupole couplings", "method": {"name": "r²SCAN", "program": "dft", "known_error": "In our tests on 74 crystals, 83 quadrupole couplings of various elements lay typically 10% from the measured ones, and within 25% four times in five, though small ones can be far off."}, "notes": ["The gradients are for atoms at rest. Vzz is the tensor's principal value of largest size. A coupling is the size of eQVzz/h, for the isotope's tabulated quadrupole moment Q (Stone, IAEA, INDC(NDS)-0833, 2021). A site's number counts its element's sites in the structure's order.", "Spin–orbit coupling is left out, which can move the gradients at and beside Hf. In our tests it moved some heavy elements' by next to nothing, and Bi's in Bi₂Se₃ by over half."], "caution": "Some of these results are doubtful; see the notes after them.", "values": {"sites": {"Hf": {"Vzz_1e21_V_per_m2": 3.38, "asymmetry": 0.03, "isotope": "177Hf", "quadrupole_coupling_size_MHz": 276, "highest_NQR_line_MHz": 59.0}, "Zr": {"Vzz_1e21_V_per_m2": -0.7, "asymmetry": 0.03, "isotope": "91Zr", "quadrupole_coupling_size_MHz": 2.98, "highest_NQR_line_MHz": 0.893}, "As1": {"Vzz_1e21_V_per_m2": -0.81, "asymmetry": 0.2, "Vzz_axis": "along b (towards a neighbouring Hf)", "isotope": "75As", "quadrupole_coupling_size_MHz": 6.12, "highest_NQR_line_MHz": 3.08}, "As2": {"Vzz_1e21_V_per_m2": 0.43, "asymmetry": 0.21, "Vzz_axis": "along b (towards a neighbouring Zr)", "isotope": "75As", "quadrupole_coupling_size_MHz": 3.26, "highest_NQR_line_MHz": 1.64}}}, "structure": {"cell": {"a": 3.843, "b": 5.442, "c": 11.547}, "sites": [["Hf", "2a", 0, 0, 0], ["Zr", "4i", 0, 0, 0.3293], ["As", "2d", 0.5, 0, 0.5], ["As", "4j", 0.5, 0, 0.1629]], "relaxed_in": "r²SCAN", "starting_structure": "a calculated one from the Alexandria database"}, "ground_state": {"method": "r²SCAN", "program": "dft", "energy_above_hull_meV_per_atom": 73, "magnetic_order": "none"}, "notes_on_the_results": {"notes": ["At As1, a coarser mesh of k-points changes the gradient by 5%.", "By Löwdin's projections, As1's p orbital along the axis of Vzz holds 1.33 electrons, and the two across it 1.31 each on average; As2's p orbital along the axis of Vzz holds 1.30 electrons, and the two across it 1.31 each on average. These counts move charge from anions to cations, so they compare only between sites with like neighbours, and to about 0.03 electron. In our tests an imbalance of under 0.2 electron followed the gradient poorly.", "At Hf and Zr, a coarser mesh of k-points may change the gradient by up to a quarter, or by 0.04 × 10²¹ V/m² where it is small."]}, "run_times": {"this_property": ["r²SCAN single point with electric field gradients (6 atoms, 3,087 k-points): 25 s on 16 vCPUs (Intel Xeon).", "r²SCAN single point with electric field gradients (6 atoms, 1,536 k-points): 55 s on 4 vCPUs (Intel Xeon).", "r²SCAN single point (6 atoms, 960 k-points): 45 s on 4 vCPUs (Intel Xeon).", "Together these used 13 vCPU-minutes."]}}